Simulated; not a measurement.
{"formula": "MoFeRhPt", "space_group": "I-4m2", "property": "magnetic ground state among collinear orders", "method": {"name": "r²SCAN", "program": "dft", "known_error": "On metals of V to Ni other than oxides and halides in our tests, it told rightly whether a magnet has a net moment or is an antiferromagnet in 82 of 96, made strong magnets' net moments 14% too large on average, and gave moments to 13 of 22 that have no magnetic order. Its competing phases and elements may have used any of our builds. Put on one zero, their energies agreed within 0.13 meV per atom in nine of ten, but about one magnetic run in fifty ended in another state."}, "notes": ["The moments are spins alone, and a site's is that within a sphere whose radius is about 0.4 of its atom's shortest bond.", "The values with spin–orbit coupling rest on a further run, with no atom moved and the spins started along c. All the others leave it out.", "Moments that are too large can reverse the polarisation's sign, as they do in iron.", "r²SCAN puts the magnetic metals Cr, Fe and Co too low in energy beside many of their compounds, so one that has been made can seem unstable, most of all where that element is among its competing phases.", "In our tests r²SCAN made most magnetic metals' net moments too large, a few by over half. A weak moment can be several times too large, and even a large one may not be real."], "caution": "Some of these results are doubtful; see the notes after them.", "structure": {"cell": {"a": 3.838, "c": 7.672}, "sites": [["Mo", "2a", 0, 0, 0], ["Fe", "2b", 0, 0, 0.5], ["Rh", "2c", 0, 0.5, 0.25], ["Pt", "2d", 0, 0.5, 0.75]], "relaxed_in": "r²SCAN", "starting_structure": "a calculated one from the Alexandria database"}, "values": {"magnetic_order": "ferrimagnetic", "kind_of_order_is_decided_in_this_method": true, "net_moment_μB_per_formula_unit": 2.49, "magnetisation_T": 0.51, "site_moments_μB": {"Mo": -0.57, "Fe": 3.06, "Rh": 0.14, "Pt": 0.06}, "spin_polarisation_at_fermi_level_percent": -29, "with_spin_orbit": {"sizes_of_spin_moments_μB": {"Mo": 0.56, "Fe": 3.06}, "net_spin_moment_μB_per_formula_unit": 2.49}, "without_it_on_the_same_k_points": {"sizes_of_spin_moments_μB": {"Mo": 0.58, "Fe": 3.07}, "net_spin_moment_μB_per_formula_unit": 2.49}, "list_of_orders": [{"order": "parallel spins on Fe with Mo opposed", "energy_meV_per_magnetic_atom": 0}, {"order": "spins opposed in none of the Fe–Fe pairs at 3.84 Å and half at 4.70 Å", "energy_meV_per_magnetic_atom": 46}, {"order": "spins opposed in none of the Fe–Fe pairs at 3.84 Å and all at 4.70 Å", "energy_meV_per_magnetic_atom": 92}, {"order": "spins opposed in all of the Fe–Fe pairs at 3.84 Å and half at 4.70 Å", "energy_meV_per_magnetic_atom": 122}]}, "ground_state": {"method": "r²SCAN", "program": "dft", "energy_above_hull_meV_per_atom": 43}, "notes_on_the_results": {"notes": ["By their coarse meshes of k-points, the list's energies can be several meV off.", "The polarisation is averaged over about 0.1 eV, and is negative since it favours the minority spin.", "This is the lowest state found from eight collinear starts. The list's distances and energies, per Fe, are from rougher runs with fewer k-points, on the structure relaxed from parallel spins. With the two compared states relaxed and with the full k-points, the best other state of short period whose large spins aren't parallel (spins opposed in none of the pairs at 3.84 Å and all at 4.70 Å) lies 87 meV per Fe higher. An order that turns over less often, as with two layers up and two down, or unevenly, as with one spin in four, lies closer to parallel spins, at +46 meV per Fe in the rougher runs, but isn't counted as the best other state. The list leaves out further states, from +148 up."]}}